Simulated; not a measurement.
{"formula": "MgFe2O4", "space_group": "Imma", "property": "the optical frequencies, with the atoms that move in each", "method": {"name": "lattice dynamics at Γ, starting from the crystal as relaxed in revPBE", "program": "our DFT code", "run_in": "revPBE", "as_run": ["Our DFT code calculated the vibrations at Γ by perturbation theory in revPBE, for the relaxed crystal, in its magnetic order."], "in_general": "The harmonic frequencies at the zone centre of the primitive cell are calculated in the ground state's own method and magnetic order, for a metal or an insulator. They leave out the longitudinal shift, anharmonicity and the rest of the zone, so they can't show that a crystal is stable. Against 15 or more crystals' measurements, r²SCAN's and HSE06's highest frequency was typically 2 or 3% off, more if soft. Our DFT code gives the force constants, or VASP the forces on displaced atoms, from which our own scripts take them. The scripts impose the crystal's symmetry and the acoustic sum rule, and find the modes.", "caveats": ["The ground state's runs didn't search the filling of the open d or f shell, so a state of lower energy, perhaps with a gap, may have been missed.", "The real crystal is a cubic spinel that is mostly inverse, with Mg and Fe mixed on the octahedral sites. This is an ordered model of the wholly inverse one, in Imma, whose a and b axes lie at 45° to the cube's."]}, "notes": ["Our DFT code calculated the vibrations at Γ by perturbation theory in revPBE, for the relaxed crystal, in its magnetic order."], "values": {"lowest_optical_vibration_at_Γ_in_cm⁻¹": 81, "highest_vibration_at_Γ_without_the_longitudinal_shift_in_cm⁻¹": 592}, "structure": {"cell": {"a": 5.971, "b": 6.036, "c": 8.424}, "sites": [["Mg", "4a", 0, 0, 0], ["Fe", "4c", 0.25, 0.25, 0.25], ["Fe", "4e", 0, 0.25, 0.6203], ["O", "8h", 0, 0.0107, 0.2512], ["O", "8i", 0.2422, 0.25, 0.0143]], "relaxed_in": "revPBE", "starting_structure": "a guess, made by putting its elements into the structure of NiFe2O4 from the Materials Project"}, "notes_on_the_results": {"notes": ["Optical vibrations at Γ in cm⁻¹, each with the element that has the largest share of its kinetic energy: 81 (95% Fe), 92 (78% Fe), 164 (85% Fe), 169 (56% Mg), 193 (77% Fe), 196 (77% Fe), 197 (77% Fe), 207 (72% Fe), 224 (45% Fe), 239 (56% Mg), 245 (64% Fe), 246 (71% O), 248 (100% O), 278 (100% O), 287 (100% O), 304 (100% O), 315 (100% O), 330 (57% O), 331 (55% O), 348 (64% O), 361 (69% O), 367 (56% Mg), 371 (45% O), 391 (49% Fe), 398 (53% Mg), 414 (84% O), 424 (81% O), 427 (82% O), 441 (64% Mg), 448 (95% O), 461 (78% O), 470 (85% O), 472 (85% O), 488 (87% O), 501 (96% O), 507 (96% O), 524 (94% O), 592 (100% O), 592 (99% O).", "Each element's frequency in cm⁻¹, if one of its atoms moved in every primitive cell, all in step, with the other atoms held, as a root mean square over sites and directions: Mg 327, Fe 248 and O 401. The root mean square of all the frequencies at Γ, with the three acoustic ones as zero, is 353 cm⁻¹."]}, "run_times": {"this_calculation": ["Our DFT code, revPBE DFPT Γ-point phonons with their ground state (14 atoms, 576 k-points, spin-polarised): 33 min on 16 vCPUs (AMD EPYC)."]}}